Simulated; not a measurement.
{"property": "how strain changes a hop's barrier", "host": "bixbyite In2O3", "formula": "In2O3", "defect": "Si on a site of In paired with a vacancy of In", "symbol": "Si_In–v_In", "method": "Plane-wave PAW DFT, in a supercell of 160 sites with one k-point away from Γ, Gaussian smearing of 0.01 eV and no symmetry, at 0 K and without vibrations, dispersion or spin–orbit coupling. The starts are the lowest form and the highest saddle of the lowest path for long-range travel that a search with elastic bands had found in r²SCAN, without strain and with an older build. That path keeps the vacancy within 5.0 Å of the guest. r²SCAN relaxed the atoms to 0.005 eV/Å without strain, and to 0.01 at each strain of the series. The saddle, to twice those forces, came from a minimum-mode search that tested its curvature and order once but not its ends, and was mostly followed by relaxations across that mode and our own Newton steps along it. HSE06 and PBEsol each moved the atoms again, without strain. Each method has its own lattice and elastic constants, and its cutoff's middle is 570 eV in r²SCAN, 510 eV in HSE06 and 510 eV in PBEsol. Each relaxed cell was searched for lower electronic states. A strained one starts from the unstrained structure and magnetic order, so another form may come lower under strain. Dipoles come from the stress less the perfect supercell's, averaged over the defect's own symmetry. Charged formation energies have Kumagai and Oba's correction, with r²SCAN's static permittivity and its slope in the strain. Their dipoles take the band edge's own slope, in place of the program's estimated offset. A barrier is a plain difference of energies.", "known_error": "This kind missed its check against measurements. The main methods missed five measured migration volumes, all small, by 93% of their mean size on average. Only one was in a host with a gap, germanium, where r²SCAN has the right sign but over twice the size. No saddle's anisotropy was checked. A migration volume can depend on the supercell's size, mostly in oxides and Ge. In r²SCAN a larger supercell changed 13 of 77 migration volumes by over 10% and 0.5 Å³, with a median of 19% among those. Ten of them were among the 32 in oxides, and two among the five in Ge.", "definitions": "Strain and stress are positive in tension. The conventional cell's a lies along x and its b in the plane of x and y, and tensors are listed as xx, yy, zz, yz, xz and xy. The elastic dipole is minus the formation energy's slope in the strain, with the atoms' chemical potentials fixed. The relaxation volume is that energy's slope in the pressure, where 1 Å³ is 6.24 meV/GPa. It's the crystal's change of volume at a fixed number of sites. An atom's listed neighbours are only its nearest, and may leave out bonds that are over about a tenth longer. So these volumes and the series leave out the new site that a vacancy's atom may take elsewhere, which its formation volume and enthalpy would include. A charged defect's values depend on where its electrons go, and have the Fermi level tied to the valence band's top unless they name the conduction band. Where a strain splits either edge, dipoles and slopes take its mean. The barrier is the saddle's energy over the lowest form's, which needn't lie beside it, and leaves out the defect's formation. The migration dipole is the saddle's less the mean over the lowest form's orientations, and a positive migration volume means that pressure raises the barrier. Under biaxial strain the crystal is a film on the named plane with a free face, and under uniaxial stress a bar along the named direction with free sides, both by linear elasticity. Slopes are for the printed orientation under each equivalent plane or direction. The series takes at each sign the one that lowers the energy most, as if the defect could turn, and does so for the form and the saddle separately, so it gives the easiest copy of this hop, which needn't be enough for long-range travel. The barrier's slopes hold only while a strain splits the lowest form's orientations by less than kT.", "notes": ["Another saddle on the path lay within 0.15 eV of this one, and could become the highest under strain.", "Another form lay within 0.15 eV of the lowest, and could fall below it under strain.", "This charge needn't be the stable one at a given Fermi level.", "At a biaxial strain of +2% in r²SCAN, the saddle may have changed its form, as an atom moved 0.37 Å."], "host_crystal": {"space_group": "Ia-3", "a_b_c_Å": {"r²SCAN": [10.157, 10.157, 10.157], "HSE06": [10.139, 10.139, 10.139], "PBEsol": [10.161, 10.161, 10.161]}, "volume_per_atom_Å3": {"r²SCAN": 13.1, "HSE06": 13.03, "PBEsol": 13.11}, "bulk_modulus_GPa": {"r²SCAN": 169, "HSE06": 171, "PBEsol": 159}, "elastic_constants_in_r²SCAN_GPa": {"C11": 254, "C12": 127, "C44": 65}, "band_gap_eV": {"r²SCAN": 1.67, "HSE06": 2.64, "PBEsol": 1.04}, "gap_under_pressure_meV_per_GPa": {"r²SCAN": 33.7, "HSE06": 37.1, "PBEsol": 33.1}}, "lowest_form": {"charge": -2, "net_spin_μB": 0, "structure_in_r²SCAN": {"point_group_within_0.1_Å": "1", "in_words": "One Si has 4 O at 1.63 to 1.68 Å, and lies 0.54 Å from a site of In, which in the perfect crystal has 6 neighbours at a mean 2.19 Å. A site of In, which in the perfect crystal has 6 neighbours at a mean 2.18 Å, is empty, with 4 O at 2.33 to 2.49 Å and 2 O at 2.73 to 2.75 Å from its middle. The host's other largest moves are O by 0.79 Å, O by 0.70 Å, O by 0.53 Å and O by 0.46 Å.", "nearest_atoms_Å": ["Si 1.08 -0.01 -1.29", "O 0.31 -1.30 -0.69", "O 0.77 1.28 -0.26", "O 2.44 -0.57 -2.11", "O 0.29 0.74 -2.57", "O -2.57 1.07 -0.14", "O 0.45 -1.10 2.71", "O -2.24 1.43 2.88", "O -2.58 -1.59 2.46", "O 3.41 1.50 0.07"]}, "Bader_charges_and_volumes_in_r²SCAN": "Si +3.28 e and 3.2 Å³; the perfect host's In +1.96 e and 12.3 Å³; the perfect host's O -1.30 e and 13.6 Å³", "elastic_dipole_eV": {"r²SCAN": [3.2, -4.6, 1.8, -1.5, 7.3, 6.4], "HSE06": [4.9, -2.8, 3.8, -1.5, 7.4, 6.3], "PBEsol": [1.9, -5.3, 0.6, -1.3, 6.3, 5.8]}, "relaxation_volume_Å3": {"r²SCAN": 0.1, "HSE06": 1.8, "PBEsol": -0.9}, "relaxation_volume_with_the_Fermi_level_at_the_conduction_band_Å3": {"r²SCAN": -10.7, "HSE06": -10.0, "PBEsol": -11.5}}, "saddle": {"charge": -2, "net_spin_μB": 0, "structure_in_r²SCAN": {"point_group_within_0.1_Å": "1", "in_words": "One Si has 5 O at 1.67 to 1.86 Å, and lies 0.27 Å from a site of In, which in the perfect crystal has 6 neighbours at a mean 2.19 Å. One In lies between the sites, with 3 O at 1.98 to 2.09 Å. A site of In, which in the perfect crystal has 6 neighbours at a mean 2.19 Å, is empty, with 6 O at 2.13 to 2.57 Å from its middle. A site of In, which in the perfect crystal has 6 neighbours at a mean 2.19 Å, is empty, with 6 O at 2.16 to 2.52 Å from its middle. The host's other largest moves are O by 0.66 Å, O by 0.64 Å, O by 0.50 Å and O by 0.33 Å.", "nearest_atoms_Å": ["In 0.07 0.98 0.49", "Si 0.63 -1.86 -0.93", "O -0.11 -1.16 -2.26", "O 1.98 -0.89 -0.39", "O -0.33 -3.23 -0.36", "O -0.35 -0.94 0.32", "O 1.74 -2.87 -2.04", "O -0.51 1.75 2.33", "O 1.78 2.12 0.08", "O -0.66 1.83 -2.01", "O -2.71 1.88 0.19", "O 1.92 -1.02 2.85", "O 2.39 1.94 3.03", "O -3.26 -0.65 -2.76", "O -3.38 -1.12 0.30", "O 2.15 -3.55 0.70"]}, "Bader_charges_and_volumes_in_r²SCAN": "Si +3.29 e and 3.0 Å³; In +1.87 e and 15.0 Å³", "elastic_dipole_eV": {"r²SCAN": [-11.5, -4.7, -17.2, -0.1, -1.2, -0.3], "HSE06": [-10.2, -3.0, -15.7, -0.2, -1.4, -0.9], "PBEsol": [-11.9, -5.5, -17.4, 0.3, -1.1, 0.5]}, "relaxation_volume_Å3": {"r²SCAN": -10.6, "HSE06": -9.0, "PBEsol": -11.7}, "relaxation_volume_with_the_Fermi_level_at_the_conduction_band_Å3": {"r²SCAN": -21.4, "HSE06": -20.9, "PBEsol": -22.3}}, "hop": {"largest_moves_between_its_ends": "In by (-1.5, 0.6, -1.3) Å", "barrier_eV": {"r²SCAN": 2.16, "HSE06": 2.24, "PBEsol": 1.87}, "migration_dipole_eV": {"r²SCAN": [-11.6, -4.8, -17.3, -0.1, -1.2, -0.3], "HSE06": [-12.1, -4.9, -17.6, -0.2, -1.4, -0.9], "PBEsol": [-10.9, -4.5, -16.4, 0.3, -1.1, 0.5]}, "migration_volume_Å3": {"r²SCAN": -10.6, "HSE06": -10.8, "PBEsol": -10.7}, "slopes_of_the_barrier": {"meV_per_%_of_biaxial_strain": {"(0 0 1)": {"r²SCAN": -9, "HSE06": -2, "PBEsol": -10}, "(0 1 0)": {"r²SCAN": 240, "HSE06": 250, "PBEsol": 228}, "(1 0 0)": {"r²SCAN": 105, "HSE06": 107, "PBEsol": 100}}, "meV_per_%_of_strain_under_uniaxial_stress": {"[1 1 0]": {"r²SCAN": 1, "HSE06": 11, "PBEsol": -10}, "[1 -1 0]": {"r²SCAN": -7, "HSE06": -12, "PBEsol": 3}, "[1 0 -1]": {"r²SCAN": 65, "HSE06": 66, "PBEsol": 61}, "[1 0 1]": {"r²SCAN": 98, "HSE06": 102, "PBEsol": 92}, "[0 1 -1]": {"r²SCAN": 34, "HSE06": 34, "PBEsol": 37}, "[0 1 1]": {"r²SCAN": 38, "HSE06": 39, "PBEsol": 30}}}, "classical_rates_with_an_assumed_prefactor_of_1e13_per_s": {"at_400_°C": {"log10_of_hops_per_s": {"r²SCAN": -3.1, "HSE06": -3.8, "PBEsol": -1.0}, "factor_at_1_GPa_of_pressure": {"r²SCAN": 3.1, "HSE06": 3.2, "PBEsol": 3.2}, "range_of_the_methods_in_decades": 2.7}}}, "agreement_of_the_methods": "Each of the defect's volumes and slopes has 3 methods. Of the 14 that aren't close to zero, they differ on the sign of 3 (the volume of the lowest form, the uniaxial slope for the barrier on [1 1 0] and the uniaxial slope for the barrier on [1 -1 0]), and their range is a median 12% of the largest size.", "series_in_r²SCAN": {"hydrostatic_pressure": {"volume_change_%": [-1.5, 0.0, 1.5], "pressure_GPa": [2.63, 0.0, -2.44], "lowest_form": {"mean_distance_from_Si_to_its_4_nearest_O_Å": [1.665, 1.667, 1.668], "mean_distance_from_an_empty_site_of_In_to_its_neighbours_Å": [2.48, 2.514, 2.547]}, "saddle": {"mean_distance_from_Si_to_its_5_nearest_O_Å": [1.771, 1.777, 1.782], "mean_distance_from_an_empty_site_of_In_to_its_neighbours_less_any_that_has_left_its_site_Å": [2.327, 2.348, 2.369]}, "barrier_eV": [1.986, 2.157, 2.323]}, "biaxial_strain_on_(0 0 1)_unless_another_is_named": {"strain_%": [-2.0, -1.0, 0.0, 1.0, 2.0], "stress_GPa": [-5.35, -2.6, 0.0, 2.47, 4.81], "volume_change_per_unit_strain": 1.0, "lowest_form": {"plane": ["(1 0 0)", "(1 0 0)", null, "(0 1 0)", "(0 1 0)"], "mean_distance_from_Si_to_its_4_nearest_O_Å": [1.662, 1.664, 1.667, 1.666, 1.666], "mean_distance_from_an_empty_site_of_In_to_its_neighbours_Å": [2.474, 2.493, 2.514, 2.544, 2.573]}, "saddle": {"plane": ["(0 1 0)", "(0 1 0)", null, "(0 0 1)", "(0 0 1)"], "mean_distance_from_Si_to_its_5_nearest_O_Å": [1.77, 1.774, 1.777, 1.777, 1.779], "mean_distance_from_an_empty_site_of_In_to_its_neighbours_less_any_that_has_left_its_site_Å": [2.324, 2.335, 2.348, 2.362, 2.377]}, "barrier_eV": [1.813, 1.981, 2.157, 2.192, 2.155]}, "uniaxial_stress_along_[1 1 0]_unless_another_is_named": {"strain_%": [-1.0, 0.0, 1.0], "stress_GPa": [-1.76, 0.0, 1.7], "volume_change_per_unit_strain": 0.34, "lowest_form": {"direction": ["[1 -1 0]", null, "[1 0 1]"], "mean_distance_from_Si_to_its_4_nearest_O_Å": [1.666, 1.667, 1.665], "mean_distance_from_an_empty_site_of_In_to_its_neighbours_Å": [2.51, 2.514, 2.523]}, "saddle": {"direction": ["[1 0 1]", null, "[1 -1 0]"], "mean_distance_from_Si_to_its_5_nearest_O_Å": [1.776, 1.777, 1.777], "mean_distance_from_an_empty_site_of_In_to_its_neighbours_less_any_that_has_left_its_site_Å": [2.343, 2.348, 2.356]}, "barrier_eV": [2.157, 2.157, 2.272]}}, "run_times": ["r²SCAN relaxation and search for lower states of the perfect supercell, in the DFT code (160 atoms): 91 s on 16 vCPUs (AMD EPYC).", "r²SCAN relaxation and search for lower states, in the DFT code (159 atoms): 122 s on 16 vCPUs (AMD EPYC).", "r²SCAN relaxations and searches for lower states under strain of the perfect supercell, in the DFT code, 6 runs (160 atoms): 141 to 301 s each on 16 vCPUs (AMD EPYC).", "r²SCAN relaxations and searches for lower states under strain, in the DFT code (159 atoms): 870 s on 16 vCPUs (AMD EPYC).", "r²SCAN saddle search and search for lower states, in the DFT code (159 atoms): 535 s on 16 vCPUs (AMD EPYC).", "r²SCAN saddle searches and searches for lower states under strain, in the DFT code (159 atoms): 1,586 s on 16 vCPUs (AMD EPYC).", "HSE06 relaxation and search for lower states of the perfect supercell, in the DFT code (160 atoms): 33 s on one H200.", "HSE06 relaxation and search for lower states, in the DFT code (159 atoms): 32 s on one H200.", "HSE06 saddle search and search for lower states, in the DFT code (159 atoms): 44 s on one H200.", "PBEsol relaxation and search for lower states of the perfect supercell, in the DFT code (160 atoms): 94 s on 8 vCPUs (AMD EPYC).", "PBEsol relaxation and search for lower states, in the DFT code (159 atoms): 167 s on 8 vCPUs (AMD EPYC).", "PBEsol saddle search and search for lower states, in the DFT code (159 atoms): 165 s on 8 vCPUs (AMD EPYC)."]}